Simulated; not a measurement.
{"formula": "RbCrF6", "space_group": "R-3", "property": "electronic permittivity and Born charges", "method": {"name": "HSE06 perturbation theory, with the ions held, on the structure from r²SCAN+U (U = 1 eV on Cr), in its magnetic order", "program": "dft", "known_error": "In our tests of HSE06 on 15 magnetic insulators, beside four in which it gave no value or didn't finish, the electronic permittivity was typically 6% from the measured one, and no crystal's mean error was much over 10%, except in two compounds of Eu, whose values were 20 and 51% too high."}, "notes": ["The indices and the reflectance, at normal incidence, hold well below the gap and above the vibrations, and the polarisability is by Clausius and Mossotti's relation. A single permittivity is a mean over directions, and the single index and the reflectance follow from the mean electronic permittivity. The principal indices are listed lowest first, and the birefringence is their spread.", "Tensors have x along a and y in the plane of a and b, and a Born tensor is that of the atom at its site's listed position, with a row for each direction of the field.", "The structure's stability wasn't tested in HSE06.", "The remaining notes are on the crystal's structure and ground state.", "In our tests on five chlorides and bromides, the gap in r²SCAN with a U was up to 1.5 eV too narrow. We have tested no fluoride, whose gap may be several eV too narrow.", "r²SCAN+U can choose the wrong magnetic order, or give one to a crystal that really has none."], "caution": "Some of these results are doubtful; see the notes after them.", "structure": {"cell": {"a": 7.46, "c": 7.44}, "sites": [["Rb", "3a", 0, 0, 0], ["Cr", "3b", 0, 0, 0.5], ["F", "18f", 0.0591, 0.2165, 0.6371]], "relaxed_in": "r²SCAN+U (U = 1 eV on Cr)", "starting_structure": "a calculated one from the Materials Project"}, "values": {"electronic_permittivity": 2.38, "refractive_index": 1.54, "principal_refractive_indices": [1.536, 1.536, 1.554], "birefringence": 0.018, "reflectance_below_the_gap": 0.045, "electronic_polarisability_Å3_per_formula_unit": 8.98, "electronic_permittivity_tensor": [[2.36, 0, 0], [0, 2.36, 0], [0, 0, 2.42]], "born_charges_e": [{"site": "Rb", "mean": 1.36, "tensor": [[1.34, -0.06, 0], [0.06, 1.34, 0], [0, 0, 1.4]]}, {"site": "Cr", "mean": 4.53, "tensor": [[4.43, 0.09, 0], [-0.09, 4.43, 0], [0, 0, 4.72]]}, {"site": "F", "mean": -0.98, "tensor": [[-0.56, 0.2, 0.18], [0.2, -1.36, -0.66], [0.16, -0.65, -1.02]]}]}, "ground_state": {"method": "r²SCAN+U", "program": "dft", "energy_above_hull_meV_per_atom": 0, "magnetic_order": "ferromagnetic", "kind_of_order_is_decided_in_this_method": false}, "notes_on_the_results": {"notes": ["Where the gap without exact exchange is narrow or closed, as it is here, HSE06's electronic permittivity can be far off.", "The remaining notes are on the crystal's structure and ground state.", "The magnetic order is undecided, since the lowest states are too close to rank with confidence."]}, "run_times": {"this_property": ["HSE06 single point (8 atoms, 81 k-points, spin-polarised): 7.6 min on 16 vCPUs (AMD EPYC).", "HSE06 DFPT permittivity and Born charges with their ground state (8 atoms, 81 k-points, further k-points of its own for the field's response, spin-polarised): 2.0 min on 32 vCPUs (Intel Xeon).", "Together these used 3.1 vCPU-hours."]}}